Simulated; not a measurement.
{"formula": "Na6VH8", "space_group": "Fm-3m", "property": "effective masses", "method": {"name": "r²SCAN without spin–orbit coupling or phonons, as the bare bands' conductivity masses, averaged over each edge's carriers at 300 K", "program": "The DFT code and BoltzTraP2 26.3.1", "known_error": "We have no test on magnets or on bands as narrow as its holes', whose masses depend strongly on the functional, and whose real carriers often hop as small polarons."}, "notes": ["The distance to the next band is the least at one k-point, among the states within 0.1 eV of the edge.", "The masses are averaged over magnetic domains.", "The moments are held in their order, which a real crystal may have lost at 300 K. Another order, even of nearly the same energy, can halve or double a heavy mass.", "The remaining notes are on the crystal's structure and ground state.", "r²SCAN can choose the wrong magnetic order, or give one to a crystal that really has none."], "caution": "The crystal's structure or ground state is in some doubt; see the notes after the results.", "structure": {"cell": {"a": 9.32}, "sites": [["Na", "24d", 0, 0.25, 0.25], ["V", "4a", 0, 0, 0], ["H", "8c", 0.25, 0.25, 0.25], ["H", "24e", 0.2042, 0, 0]], "relaxed_in": "r²SCAN", "starting_structure": "a calculated one, made by putting other elements into a structure from the Materials Project or the Crystallography Open Database and relaxing it with the learned potential PET-OMat"}, "values": {"electron_mass_mₑ": 0.96, "electron_density_of_states_mass_mₑ": 0.96, "effective_density_of_conduction_states_at_300_K_per_cm3": 2.4e+19, "distance_to_the_next_conduction_band_of_its_spin_eV": 0.17, "hole_mass_mₑ": 15, "hole_density_of_states_mass_mₑ": 24, "effective_density_of_valence_states_at_300_K_per_cm3": 2.9e+21, "distance_to_the_next_valence_band_of_its_spin_eV": 0.0}, "ground_state": {"method": "r²SCAN", "program": "dft", "energy_above_hull_meV_per_atom": 0, "magnetic_order": "antiferromagnetic"}, "notes_on_the_results": {"notes": ["Two bands of one spin meet at the valence top, to within 5 meV.", "The magnetic cell is twice as large as the crystal's primitive cell. That folds the bands, so the next band can be the same one, brought from another wavevector.", "The remaining notes are on the crystal's structure and ground state.", "Without a U, the gap in r²SCAN of a compound with moments on an open d shell can be several times too narrow."]}, "run_times": {"this_property": ["r²SCAN single point with band energies, 6 runs (30 atoms, 108 k-points, spin-polarised): from 9 s (bands at 1 k-point) to 45 s (bands at 320 k-points) on 16 vCPUs (AMD EPYC), summing to 2.4 min.", "BoltzTraP2, band interpolation and Boltzmann transport (30 atoms, 10 bands, 195 irreducible k-points): 5 s on 4 vCPUs (AMD EPYC).", "Together these used 39 vCPU-minutes."]}}